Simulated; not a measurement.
{"series": "H replaced by X (4.7 per nm², or 3/4 for each (1×1) cell of the unreconstructed face), on Ge(100)-(2×1), with one H on each dimer atom", "what_changes": "the halogen X", "about": "These values are gathered from the members' own records, and the series may have further members that aren't given here. A pair of members is compared in the methods that have both. The methods disagree on it if two put it in opposite orders, each by more than any stated margin, and it's otherwise too close to tell if one is within that margin. Signs are counted likewise. A percentage is null where the mean size is within the margin. Agreement between methods doesn't show that they're right.", "quantities": [{"quantity": "the mean energy of H(surface) + HX(g) → X(surface) + H₂(g), in eV", "methods_and_checks": ["r²SCAN+rVV10, on the lowest structures that a search on learned potentials and DFT's relaxations found. A mean or a change counts from the starting surface. RPBE, rev-vdW-DF2 and HSE06 are single points on the r²SCAN+rVV10 structures and lattice, and of those only rev-vdW-DF2 has dispersion. The cell keeps the untreated lattice, so a modified layer can be strained. Energies have no zero-point, thermal or spin–orbit terms, and none is a barrier. Against measurements, r²SCAN+rVV10 overbound atoms on metals by a mean 12% of their bonds (28% for halogens), where RPBE erred by 5%, and its shifts of levels were off by 38%. Both missed our marks. No binding energy was checked on a semiconductor."], "members": [{"member": "F", "note": "The added atoms lie on the surface, and break none of its back bonds.", "r²SCAN+rVV10": -0.31, "RPBE": -0.23, "rev-vdW-DF2": -0.32, "HSE06": -0.12}, {"member": "Cl", "note": "The added atoms lie on the surface, and break none of its back bonds.", "r²SCAN+rVV10": -0.64, "RPBE": -0.47, "rev-vdW-DF2": -0.67, "HSE06": -0.45}, {"member": "Br", "note": "The added atoms lie on the surface, and break none of its back bonds.", "r²SCAN+rVV10": -0.83, "RPBE": -0.61, "rev-vdW-DF2": -0.85, "HSE06": -0.61}, {"member": "I", "note": "The added atoms lie on the surface, and break none of its back bonds.", "r²SCAN+rVV10": -0.96, "RPBE": -0.66, "rev-vdW-DF2": -0.97, "HSE06": -0.7}], "agreement": {"margin": 0.03, "all methods": {"on_each_member's_sign": {"agree": 4, "disagree": 0}, "on_each_pair's_order": {"agree": 6, "disagree": 0}}, "RPBE against r²SCAN+rVV10": {"on_each_member's_sign": {"agree": 4, "disagree": 0}, "on_each_pair's_order": {"agree": 6, "disagree": 0}, "mean_difference": 0.192, "mean_absolute_difference_as_percent_of_the_mean_size": 28.1, "mean_absolute_difference_in_changes_between_members_as_percent_of_their_mean_size": 33.2}, "rev-vdW-DF2 against r²SCAN+rVV10": {"on_each_member's_sign": {"agree": 4, "disagree": 0}, "on_each_pair's_order": {"agree": 6, "disagree": 0}, "mean_difference": -0.0175, "mean_absolute_difference_as_percent_of_the_mean_size": 2.6, "mean_absolute_difference_in_changes_between_members_as_percent_of_their_mean_size": 3.3}, "HSE06 against r²SCAN+rVV10": {"on_each_member's_sign": {"agree": 4, "disagree": 0}, "on_each_pair's_order": {"agree": 6, "disagree": 0}, "mean_difference": 0.215, "mean_absolute_difference_as_percent_of_the_mean_size": 31.4, "mean_absolute_difference_in_changes_between_members_as_percent_of_their_mean_size": 11.2}}}, {"quantity": "the rise of the vacuum level over the slab's inside, in eV", "methods_and_checks": ["r²SCAN+rVV10, on the lowest structures that a search on learned potentials and DFT's relaxations found. A mean or a change counts from the starting surface. RPBE, rev-vdW-DF2 and HSE06 are single points on the r²SCAN+rVV10 structures and lattice, and of those only rev-vdW-DF2 has dispersion. The cell keeps the untreated lattice, so a modified layer can be strained. Energies have no zero-point, thermal or spin–orbit terms, and none is a barrier. Against measurements, r²SCAN+rVV10 overbound atoms on metals by a mean 12% of their bonds (28% for halogens), where RPBE erred by 5%, and its shifts of levels were off by 38%. Both missed our marks. No binding energy was checked on a semiconductor."], "members": [{"member": "F", "r²SCAN+rVV10": 1.8, "RPBE": 1.69, "rev-vdW-DF2": 1.72, "HSE06": 1.9}, {"member": "Cl", "r²SCAN+rVV10": 1.34, "RPBE": 1.27, "rev-vdW-DF2": 1.26, "HSE06": 1.41}, {"member": "Br", "r²SCAN+rVV10": 1.12, "RPBE": 1.03, "rev-vdW-DF2": 1.02, "HSE06": 1.17}, {"member": "I", "r²SCAN+rVV10": 0.81, "RPBE": 0.73, "rev-vdW-DF2": 0.72, "HSE06": 0.86}], "agreement": {"margin": 0.03, "all methods": {"on_each_member's_sign": {"agree": 4, "disagree": 0}, "on_each_pair's_order": {"agree": 6, "disagree": 0}}, "RPBE against r²SCAN+rVV10": {"on_each_member's_sign": {"agree": 4, "disagree": 0}, "on_each_pair's_order": {"agree": 6, "disagree": 0}, "mean_difference": -0.0875, "mean_absolute_difference_as_percent_of_the_mean_size": 6.9, "mean_absolute_difference_in_changes_between_members_as_percent_of_their_mean_size": 4.1}, "rev-vdW-DF2 against r²SCAN+rVV10": {"on_each_member's_sign": {"agree": 4, "disagree": 0}, "on_each_pair's_order": {"agree": 6, "disagree": 0}, "mean_difference": -0.0875, "mean_absolute_difference_as_percent_of_the_mean_size": 6.9, "mean_absolute_difference_in_changes_between_members_as_percent_of_their_mean_size": 2.2}, "HSE06 against r²SCAN+rVV10": {"on_each_member's_sign": {"agree": 4, "disagree": 0}, "on_each_pair's_order": {"agree": 6, "disagree": 0}, "mean_difference": 0.0675, "mean_absolute_difference_as_percent_of_the_mean_size": 5.3, "mean_absolute_difference_in_changes_between_members_as_percent_of_their_mean_size": 5.3}}}, {"quantity": "the energy to take off GeX(g), in eV", "methods_and_checks": ["r²SCAN+rVV10. Each value is one local removal from the lowest structure that a search found, with ligands from within 5 Å. What stays behind was only relaxed, so a value is an upper bound, and can jump by several eV between members with the atom that was within reach and how well its hole heals. All the methods share those structures, so their agreement doesn't make such a jump a trend in etching. None has been checked against a measurement. RPBE, rev-vdW-DF2 and HSE06 are single points on the r²SCAN+rVV10 structures and lattice, and of those only rev-vdW-DF2 has dispersion. The cell keeps the untreated lattice, so a modified layer can be strained. Energies have no zero-point, thermal or spin–orbit terms, and none is a barrier."], "members": [{"member": "F", "note": "Bonds cut: 3 Ge–Ge. It had 1 of its 1 ligand already.", "r²SCAN+rVV10": 4.45, "RPBE": 3.18, "rev-vdW-DF2": 3.61, "HSE06": 4.33}, {"member": "Cl", "note": "Bonds cut: 3 Ge–Ge. It had 1 of its 1 ligand already.", "r²SCAN+rVV10": 4.8, "RPBE": 3.35, "rev-vdW-DF2": 3.99, "HSE06": 4.55}, {"member": "Br", "note": "Bonds cut: 3 Ge–Ge. It had 1 of its 1 ligand already.", "r²SCAN+rVV10": 4.78, "RPBE": 3.25, "rev-vdW-DF2": 3.97, "HSE06": 4.48}, {"member": "I", "note": "Bonds cut: 3 Ge–Ge. It had 1 of its 1 ligand already.", "r²SCAN+rVV10": 4.83, "RPBE": 3.14, "rev-vdW-DF2": 4.04, "HSE06": 4.46}], "agreement": {"margin": 0.03, "all methods": {"on_each_member's_sign": {"agree": 4, "disagree": 0}, "on_each_pair's_order": {"agree": 2, "disagree": 3, "too_close_to_tell": 1}}, "RPBE against r²SCAN+rVV10": {"on_each_member's_sign": {"agree": 4, "disagree": 0}, "on_each_pair's_order": {"agree": 2, "disagree": 2, "too_close_to_tell": 2}, "mean_difference": -1.48, "mean_absolute_difference_as_percent_of_the_mean_size": 31.5, "mean_absolute_difference_in_changes_between_members_as_percent_of_their_mean_size": 115.5}, "rev-vdW-DF2 against r²SCAN+rVV10": {"on_each_member's_sign": {"agree": 4, "disagree": 0}, "on_each_pair's_order": {"agree": 4, "disagree": 0, "too_close_to_tell": 2}, "mean_difference": -0.812, "mean_absolute_difference_as_percent_of_the_mean_size": 17.2, "mean_absolute_difference_in_changes_between_members_as_percent_of_their_mean_size": 12.9}, "HSE06 against r²SCAN+rVV10": {"on_each_member's_sign": {"agree": 4, "disagree": 0}, "on_each_pair's_order": {"agree": 3, "disagree": 0, "too_close_to_tell": 3}, "mean_difference": -0.26, "mean_absolute_difference_as_percent_of_the_mean_size": 5.5, "mean_absolute_difference_in_changes_between_members_as_percent_of_their_mean_size": 69.0}}}, {"quantity": "the energy to take off GeX₂(g), in eV", "methods_and_checks": ["r²SCAN+rVV10. Each value is one local removal from the lowest structure that a search found, with ligands from within 5 Å. What stays behind was only relaxed, so a value is an upper bound, and can jump by several eV between members with the atom that was within reach and how well its hole heals. All the methods share those structures, so their agreement doesn't make such a jump a trend in etching. None has been checked against a measurement. RPBE, rev-vdW-DF2 and HSE06 are single points on the r²SCAN+rVV10 structures and lattice, and of those only rev-vdW-DF2 has dispersion. The cell keeps the untreated lattice, so a modified layer can be strained. Energies have no zero-point, thermal or spin–orbit terms, and none is a barrier."], "members": [{"member": "F", "note": "Bonds cut: 3 Ge–Ge and 1 Ge–F. It had 1 of its 2 ligands, and took 1 from other atoms.", "r²SCAN+rVV10": 3.12, "RPBE": 1.53, "rev-vdW-DF2": 2.04, "HSE06": 2.82}, {"member": "Cl", "note": "Bonds cut: 3 Ge–Ge and 1 Ge–Cl. It had 1 of its 2 ligands, and took 1 from other atoms.", "r²SCAN+rVV10": 3.81, "RPBE": 1.93, "rev-vdW-DF2": 2.76, "HSE06": 3.35}, {"member": "Br", "note": "Bonds cut: 3 Ge–Ge and 1 Ge–Br. It had 1 of its 2 ligands, and took 1 from other atoms.", "r²SCAN+rVV10": 3.96, "RPBE": 1.96, "rev-vdW-DF2": 2.91, "HSE06": 3.43}, {"member": "I", "note": "Bonds cut: 3 Ge–Ge and 1 Ge–I. It had 1 of its 2 ligands, and took 1 from other atoms.", "r²SCAN+rVV10": 4.17, "RPBE": 1.91, "rev-vdW-DF2": 3.11, "HSE06": 3.51}], "agreement": {"margin": 0.03, "all methods": {"on_each_member's_sign": {"agree": 4, "disagree": 0}, "on_each_pair's_order": {"agree": 3, "disagree": 1, "too_close_to_tell": 2}}, "RPBE against r²SCAN+rVV10": {"on_each_member's_sign": {"agree": 4, "disagree": 0}, "on_each_pair's_order": {"agree": 3, "disagree": 1, "too_close_to_tell": 2}, "mean_difference": -1.93, "mean_absolute_difference_as_percent_of_the_mean_size": 51.3, "mean_absolute_difference_in_changes_between_members_as_percent_of_their_mean_size": 64.5}, "rev-vdW-DF2 against r²SCAN+rVV10": {"on_each_member's_sign": {"agree": 4, "disagree": 0}, "on_each_pair's_order": {"agree": 6, "disagree": 0}, "mean_difference": -1.06, "mean_absolute_difference_as_percent_of_the_mean_size": 28.2, "mean_absolute_difference_in_changes_between_members_as_percent_of_their_mean_size": 3.0}, "HSE06 against r²SCAN+rVV10": {"on_each_member's_sign": {"agree": 4, "disagree": 0}, "on_each_pair's_order": {"agree": 6, "disagree": 0}, "mean_difference": -0.488, "mean_absolute_difference_as_percent_of_the_mean_size": 12.9, "mean_absolute_difference_in_changes_between_members_as_percent_of_their_mean_size": 34.8}}}, {"quantity": "the energy to take off GeX₄(g), in eV", "methods_and_checks": ["r²SCAN+rVV10. Each value is one local removal from the lowest structure that a search found, with ligands from within 5 Å. What stays behind was only relaxed, so a value is an upper bound, and can jump by several eV between members with the atom that was within reach and how well its hole heals. All the methods share those structures, so their agreement doesn't make such a jump a trend in etching. None has been checked against a measurement. RPBE, rev-vdW-DF2 and HSE06 are single points on the r²SCAN+rVV10 structures and lattice, and of those only rev-vdW-DF2 has dispersion. The cell keeps the untreated lattice, so a modified layer can be strained. Energies have no zero-point, thermal or spin–orbit terms, and none is a barrier."], "members": [{"member": "F", "note": "Bonds cut: 3 Ge–Ge and 3 Ge–F. It had 1 of its 4 ligands, and took 3 from other atoms.", "r²SCAN+rVV10": 3.87, "RPBE": 2.49, "rev-vdW-DF2": 3.04, "HSE06": 3.49}, {"member": "Cl", "note": "Bonds cut: 3 Ge–Ge and 3 Ge–Cl. It had 1 of its 4 ligands, and took 3 from other atoms.", "r²SCAN+rVV10": 4.81, "RPBE": 2.94, "rev-vdW-DF2": 3.91, "HSE06": 4.21}, {"member": "Br", "note": "Bonds cut: 3 Ge–Ge and 3 Ge–Br. It had 1 of its 4 ligands, and took 3 from other atoms.", "r²SCAN+rVV10": 5.11, "RPBE": 2.97, "rev-vdW-DF2": 4.15, "HSE06": 4.37}, {"member": "I", "note": "Bonds cut: 3 Ge–Ge and 3 Ge–I. It had 1 of its 4 ligands, and took 3 from other atoms.", "r²SCAN+rVV10": 5.44, "RPBE": 2.86, "rev-vdW-DF2": 4.41, "HSE06": 4.48}], "agreement": {"margin": 0.03, "all methods": {"on_each_member's_sign": {"agree": 4, "disagree": 0}, "on_each_pair's_order": {"agree": 3, "disagree": 2, "too_close_to_tell": 1}}, "RPBE against r²SCAN+rVV10": {"on_each_member's_sign": {"agree": 4, "disagree": 0}, "on_each_pair's_order": {"agree": 3, "disagree": 2, "too_close_to_tell": 1}, "mean_difference": -1.99, "mean_absolute_difference_as_percent_of_the_mean_size": 41.4, "mean_absolute_difference_in_changes_between_members_as_percent_of_their_mean_size": 77.2}, "rev-vdW-DF2 against r²SCAN+rVV10": {"on_each_member's_sign": {"agree": 4, "disagree": 0}, "on_each_pair's_order": {"agree": 6, "disagree": 0}, "mean_difference": -0.93, "mean_absolute_difference_as_percent_of_the_mean_size": 19.3, "mean_absolute_difference_in_changes_between_members_as_percent_of_their_mean_size": 13.2}, "HSE06 against r²SCAN+rVV10": {"on_each_member's_sign": {"agree": 4, "disagree": 0}, "on_each_pair's_order": {"agree": 6, "disagree": 0}, "mean_difference": -0.67, "mean_absolute_difference_as_percent_of_the_mean_size": 13.9, "mean_absolute_difference_in_changes_between_members_as_percent_of_their_mean_size": 37.5}}}]}